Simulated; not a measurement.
{"formula": "Li4CrNbTe2O12", "space_group": "P1", "property": "relaxed structure and formation energy", "method": {"name": "r²SCAN", "program": "dft", "known_error": "On oxides and halides in our tests, it missed measured formation enthalpies by 0.07 eV per atom and volumes by 1% on average. Its competing phases and elements may have used any of our builds. Put on one zero, their energies agreed within 0.13 meV per atom in nine of ten, but about one magnetic run in fifty ended in another state."}, "notes": ["A learned potential took the relaxation's first steps, and DFT finished it. No distortion of lower symmetry was looked for, except any that an order of spins or orbitals brings, so the crystal may be unstable against one.", "The values with spin–orbit coupling rest on a further run, with no atom moved and the spins started along c. All the others leave it out.", "The hull is built from a list of measured and predicted phases of these elements, in the same method. Most of those were relaxed by a learned potential and then loosely by DFT, which in a few left the potential's cell as it was.", "In our tests the cohesive energies of 22 transition metals missed by 0.4 eV per atom on average, and a compound carries its elements' errors in proportion.", "A label such as Li1 counts that element's sites, in the structure's order.", "Our list of phases has no other structure of this formula, so none was compared.", "r²SCAN can choose the wrong magnetic order, or give one to a crystal that really has none."], "caution": "Some of these results are doubtful; see the notes after them.", "values": {"formation_energy_eV_per_atom": -1.982, "energy_above_hull_meV_per_atom": 24, "cohesive_energy_eV_per_atom": 4.72, "band_gap_eV": 1.26, "density_g_per_cm3": 5.13, "volume_Å3_per_atom": 10.04, "magnetic_order": "ferromagnetic", "kind_of_order_is_decided_in_this_method": false, "net_moment_μB_per_formula_unit": 3.0, "formation_energy_with_spin_orbit_eV_per_atom": -1.975, "band_gap_with_spin_orbit_eV": 1.26, "dimensions_of_bonding": 3, "is_polar": true, "nearest_neighbours_Å": {"Te–O": 1.89, "Li–O": 1.9, "Nb–O": 1.93, "Cr–O": 1.96}, "neighbours": {"Li1": "6 O at 1.98 to 2.19 Å [LiO₆ octahedron, uneven bonds, angles 78 to 109°]", "Li2 and Li4": "6 O (3 at 1.90 to 2.00 and 3 at 2.28 to 2.45 Å) [LiO₆ octahedron, uneven bonds, angles 68 to 120°]", "Li3": "6 O at 1.92 to 2.42 Å [LiO₆ octahedron, uneven bonds, angles 68 to 117°]", "Cr": "6 O at 1.96 to 2.04 Å [CrO₆ octahedron, angles 86 to 95°]", "Nb": "6 O at 1.93 to 2.01 Å [NbO₆ octahedron, angles 86 to 94°]", "Te1 and Te2": "6 O at 1.89 to 1.97 Å [TeO₆ octahedron, angles 87 to 94°]", "O1": "1 Te at 1.89 Å, 2 Li at 1.97 and 2.18 Å and 1 Cr at 2.03 Å", "O2 and O8": "1 Te at 1.91 to 1.93 Å, 1 Li at 2.00 to 2.04 Å and 1 Nb at 1.97 to 2.01 Å", "O3 and O9": "3 Li (1 at 1.91 to 1.92 and 2 at 2.17 to 2.42 Å), 1 Te at 1.91 to 1.92 Å and 1 Cr at 2.02 to 2.04 Å", "O4, O6, O7 and O11": "1 Te at 1.93 to 1.97 Å, 2 Li (1 at 1.95 to 2.07 and 1 at 2.36 to 2.45 Å) and 1 Nb at 1.93 to 2.00 Å", "O5, O10 and O12": "1 Te at 1.90 to 1.91 Å, 2 Li (1 at 1.90 to 1.98 and 1 at 2.23 to 2.35 Å) and 1 Cr at 1.96 to 2.00 Å"}, "shortest_distances_of_other_pairs_Å": {"Li–Cr": 2.71, "Li–Li": 3.07, "Li–Nb": 3.08}, "lowest_mixture_of_other_formulas": [{"formula": "Li2TeO4", "space_group": "P4_122", "share_of_atoms": 0.525, "formation_energy_eV_per_atom": -1.68, "structure_is_from": "the Materials Project"}, {"formula": "LiNbO3", "space_group": "R3c", "share_of_atoms": 0.25, "formation_energy_eV_per_atom": -2.797, "structure_is_from": "the Materials Project"}, {"formula": "Cr2TeO6", "space_group": "P4_2/mnm", "share_of_atoms": 0.225, "formation_energy_eV_per_atom": -1.886}], "energy_above_that_mixture_meV_per_atom": 24}, "structure": {"cell": {"a": 5.073, "b": 5.37, "c": 7.39, "alpha": 94.4, "beta": 90.07, "gamma": 90.01}, "sites": [["Li", "1a", 0, 0, 0], ["Li", "1a", 0.0034, 0.0243, 0.4628], ["Li", "1a", 0.4983, 0.5445, 0.9913], ["Li", "1a", 0.5042, 0.66, 0.4049], ["Cr", "1a", 0.0032, 0.5901, 0.1933], ["Nb", "1a", 0.5019, 0.1033, 0.7002], ["Te", "1a", 0.0016, 0.5952, 0.6918], ["Te", "1a", 0.5056, 0.1048, 0.1968], ["O", "1a", 0.1271, 0.616, 0.9341], ["O", "1a", 0.18, 0.2875, 0.6265], ["O", "1a", 0.1995, 0.9177, 0.2508], ["O", "1a", 0.3043, 0.7911, 0.6242], ["O", "1a", 0.3304, 0.4159, 0.2466], ["O", "1a", 0.3733, 0.1093, 0.9462], ["O", "1a", 0.6275, 0.0956, 0.4434], ["O", "1a", 0.6856, 0.4227, 0.757], ["O", "1a", 0.6908, 0.8005, 0.1311], ["O", "1a", 0.8056, 0.2848, 0.1225], ["O", "1a", 0.8196, 0.9133, 0.7519], ["O", "1a", 0.8769, 0.6165, 0.4505]], "relaxed_in": "r²SCAN", "before_relaxation": {"source": "a calculated one from the Alexandria database", "space_group": "P1", "cell": {"a": 5.163, "b": 5.446, "c": 7.511, "alpha": 94.17, "beta": 90.08, "gamma": 90}, "sites": [["Li", "1a", 0, 0, 0], ["Li", "1a", 0.003, 0.0239, 0.4655], ["Li", "1a", 0.498, 0.5415, 0.992], ["Li", "1a", 0.5037, 0.6578, 0.4086], ["Cr", "1a", 0.0027, 0.5882, 0.1952], ["Nb", "1a", 0.5015, 0.1023, 0.7017], ["Te", "1a", 0.0012, 0.5943, 0.6937], ["Te", "1a", 0.5052, 0.1026, 0.1983], ["O", "1a", 0.1262, 0.6166, 0.9351], ["O", "1a", 0.1798, 0.2873, 0.6286], ["O", "1a", 0.1991, 0.917, 0.2517], ["O", "1a", 0.302, 0.7911, 0.6256], ["O", "1a", 0.332, 0.4141, 0.2468], ["O", "1a", 0.3739, 0.1086, 0.9477], ["O", "1a", 0.6254, 0.093, 0.4446], ["O", "1a", 0.6865, 0.4208, 0.7584], ["O", "1a", 0.6893, 0.7991, 0.1329], ["O", "1a", 0.8034, 0.2824, 0.1236], ["O", "1a", 0.8184, 0.9116, 0.7527], ["O", "1a", 0.877, 0.617, 0.4533]]}}, "notes_on_the_results": {"notes": ["Another state ties with parallel spins, which are shown by convention.", "Through its 6 O, each Li shares faces with 0 to 1 Cr and 0 to 1 Te, edges with 0 to 3 Li, 0 to 2 Cr, 0 to 2 Nb and 0 to 3 Te, and corners with 2 to 8 Li (Li–O–Li 113 to 149°), 0 to 1 Cr, 0 to 2 Nb and 0 to 3 Te. Through its 6 O, Cr shares a face with 1 Li, edges with 5 Li, and corners with 1 Li and 6 Te. Through its 6 O, Nb shares edges with 4 Li, and corners with 2 Li and 6 Te. Through its 6 O, Te1 shares a face with 1 Li, an edge with 1 Li, and corners with 5 Li, 2 Cr and 4 Nb. Through its 6 O, Te2 shares faces with 2 Li, edges with 2 Li, and corners with 4 Li, 4 Cr and 2 Nb.", "The formation energy is relative to bcc Li, antiferromagnetic bcc Cr, bcc Nb, trigonal Te and O₂ molecules.", "The magnetic order is undecided, since the lowest states are too close to rank with confidence.", "Whether the band gap is direct is left open, since the calculated cell is nearly 2 copies of a smaller one, whose bands it folds together.", "Without a U, the gap in r²SCAN of a compound with moments on an open d shell can be several times too narrow."]}, "run_times": {"relaxation_and_ground_state": ["The learned potential PET-OMat, first guess at the structure, which DFT may not use (20 atoms): 12 s on 4 vCPUs (AMD EPYC).", "r²SCAN single point, 18 runs (spin-polarised): from 12 s (20 atoms, 64 k-points, light settings) to 1.7 min (40 atoms, 96 k-points) on 16 vCPUs (Intel Xeon), summing to 9.4 min.", "r²SCAN single point (20 atoms, 54 k-points, light settings): 27 s on 4 vCPUs (Intel Xeon).", "r²SCAN relaxation (20 atoms, 54 k-points, spin-polarised, 6 steps): 35 s on 16 vCPUs (Intel Xeon).", "r²SCAN single point with band energies, 3 runs (20 atoms, spin-polarised): from 21 s (36 k-points, bands at 14 k-points) to 78 s (192 k-points, bands at 132 k-points) on 16 vCPUs (Intel Xeon), summing to 2.9 min.", "r²SCAN+SOC single point with band energies (20 atoms, 36 k-points, bands at 14 k-points): 37 s on 16 vCPUs (Intel Xeon).", "Together these used 3.6 vCPU-hours."]}}